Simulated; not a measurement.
{"formula": "TiWGe", "space_group": "Pnma", "property": "relaxed structure and formation energy", "method": {"name": "r²SCAN", "program": "dft", "known_error": "On alloys and other crystals with few anions or none in our tests, it missed measured formation enthalpies by 0.05 eV per atom and volumes by 1.5% on average. Its competing phases and elements may have used any of our builds. Put on one zero, their energies agreed within 0.13 meV per atom in nine of ten, but about one magnetic run in fifty ended in another state."}, "notes": ["A learned potential took the relaxation's first steps, and DFT finished it. No distortion of lower symmetry was looked for, except any that an order of spins or orbitals brings, so the crystal may be unstable against one.", "The values with spin–orbit coupling rest on a further run, with no atom moved. All the others leave it out.", "The hull is built from a list of measured and predicted phases of these elements, in the same method. Most of those were relaxed by a learned potential and then loosely by DFT, which in a few left the potential's cell as it was.", "In our tests the cohesive energies of 22 transition metals missed by 0.4 eV per atom on average, and a compound carries its elements' errors in proportion.", "The states at the Fermi level are averaged over about 0.1 eV.", "The formation energy is relative to ω-Ti (lower in r²SCAN than its usual form), bcc W and diamond Ge.", "Our list of phases has no other structure of this formula, so none was compared."], "values": {"formation_energy_eV_per_atom": -0.391, "energy_above_hull_meV_per_atom": 61, "cohesive_energy_eV_per_atom": 5.9, "band_gap_eV": 0.0, "states_at_fermi_level_per_eV_per_atom": 0.43, "unenhanced_sommerfeld_coefficient_mJ_per_K2_per_mol_of_atoms": 1.01, "density_g_per_cm3": 10.65, "volume_Å3_per_atom": 15.81, "magnetic_order": "none", "formation_energy_with_spin_orbit_eV_per_atom": -0.382, "band_gap_with_spin_orbit_eV": 0.0, "states_at_fermi_level_with_spin_orbit_per_eV_per_atom": 0.42, "dimensions_of_bonding": 3, "is_polar": false, "nearest_neighbours_Å": {"W–Ge": 2.54, "Ti–Ge": 2.63}, "neighbours": {"Ti": "5 Ge (2 at 2.63, 2 at 2.71 and 1 at 2.84 Å), 6 W at 2.87 to 3.43 Å and 4 Ti (2 at 3.33 and 2 at 3.41 Å)", "W": "4 Ge (2 at 2.54, 1 at 2.55 and 1 at 2.72 Å), 4 W (2 at 2.68 and 2 at 3.41 Å) and 6 Ti at 2.87 to 3.43 Å", "Ge": "4 W (2 at 2.54, 1 at 2.55 and 1 at 2.72 Å) and 5 Ti (2 at 2.63, 2 at 2.71 and 1 at 2.84 Å)"}, "shortest_distances_of_other_pairs_Å": {"Ge–Ge": 3.41}, "lowest_mixture_of_other_formulas": [{"formula": "Ti9WGe8", "space_group": "P-1", "share_of_atoms": 0.667, "formation_energy_eV_per_atom": -0.679, "structure_is_from": "our own calculations"}, {"formula": "W", "share_of_atoms": 0.296}, {"formula": "Ge", "share_of_atoms": 0.037}], "energy_above_that_mixture_meV_per_atom": 61}, "structure": {"cell": {"a": 6.78, "b": 3.408, "c": 8.212}, "sites": [["Ti", "4c", 0.0525, 0.25, 0.1686], ["W", "4c", 0.1317, 0.25, 0.5628], ["Ge", "4c", 0.2412, 0.25, 0.8596]], "relaxed_in": "r²SCAN", "before_relaxation": {"source": "a calculated one from the Alexandria database", "space_group": "Pnma", "cell": {"a": 6.848, "b": 3.406, "c": 8.275}, "sites": [["Ti", "4c", 0.053, 0.25, 0.1681], ["W", "4c", 0.1308, 0.25, 0.5637], ["Ge", "4c", 0.2406, 0.25, 0.8597]]}}, "notes_on_the_results": {"notes": ["No lower state came from starting with parallel or opposed spins."]}, "run_times": {"relaxation_and_ground_state": ["The learned potential PET-MAD, first guess at the structure, which DFT may not use (12 atoms): 11 s on 4 vCPUs (Intel Xeon).", "r²SCAN single point, 8 runs (12 atoms): from 8 s (168 k-points, light settings) to 23 s (168 k-points, spin-polarised, light settings) on 4 vCPUs (AMD EPYC), summing to 2.0 min.", "r²SCAN single point, 4 runs: from 7 s (12 atoms, 168 k-points, spin-polarised, light settings) to 24 s (24 atoms, 96 k-points, spin-polarised, light settings) on 16 vCPUs (AMD EPYC), summing to 61 s.", "r²SCAN relaxation, 2 runs (12 atoms): 12 s (192 k-points, 6 steps) and 20 s (480 k-points, 4 steps) on 16 vCPUs.", "r²SCAN single point with band energies (12 atoms, 240 k-points, bands at 226 k-points): 13 s on 16 vCPUs (Intel Xeon).", "r²SCAN single point with density of states (12 atoms, 108 k-points, 864-point k-mesh for the density of states): 12 s on 16 vCPUs (Intel Xeon).", "r²SCAN+SOC single point with density of states (12 atoms, 108 k-points, 864-point k-mesh for the density of states): 42 s on 16 vCPUs (Intel Xeon).", "Together these used 51 vCPU-minutes."]}}